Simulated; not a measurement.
{"formula": "SrMn4O8", "space_group": "C2/m", "property": "pair of antisites", "of": {"defect": "Mn and Sr on each other's sites", "ends_as": "another defect, in which an exchanged atom lies far from the site that it was given", "charge": 0}, "method": {"name": "r²SCAN+U (U = 1.7 eV on Mn) supercell, relaxed in a fixed cell", "program": "dft", "known_error": "It wasn't checked against measurement; in our tests larger cells changed it by up to 0.52 eV, and may change it by more where the two atoms aren't neighbours or leave their sites."}, "notes": ["Two nearby atoms of unlike elements, from among Mn and Sr, were exchanged in a ferromagnetic supercell of 78 atoms that repeats every 10.4 Å, and all atoms were relaxed in the fixed cell.", "Only the neutral defect was calculated, though in a crystal with a gap a charged one may cost less.", "An element's sites are numbered in the order in which the structure lists them.", "The remaining notes are on the crystal's structure and ground state.", "In our tests on oxides, the gap in r²SCAN with a U missed measured ones by 0.5 eV on average, and was about as often too wide as too narrow.", "r²SCAN+U can choose the wrong magnetic order, or give one to a crystal that really has none."], "caution": "Some of these results are doubtful; see the notes after them.", "values": {"energy_to_exchange_two_nearby_atoms_eV": 3.03}, "structure": {"cell": {"a": 10.613, "b": 5.684, "c": 7.637, "beta": 128.12}, "sites": [["Sr", "2a", 0, 0, 0], ["Mn", "4h", 0, 0.2515, 0.5], ["Mn", "4i", 0.2589, 0, 0.5158], ["O", "4i", 0.0269, 0, 0.3559], ["O", "4i", 0.4806, 0, 0.6529], ["O", "8j", 0.2309, 0.2414, 0.3192]], "relaxed_in": "r²SCAN+U (U = 1.7 eV on Mn)", "starting_structure": "a calculated one from the Alexandria database"}, "ground_state": {"method": "r²SCAN+U", "program": "dft", "energy_above_hull_meV_per_atom": 28, "magnetic_order": "ferromagnetic", "kind_of_order_is_decided_in_this_method": false}, "notes_on_the_results": {"notes": ["The cheapest pair is Mn1–Sr (4.08 Å), whose exchange takes 3.03 eV.", "The exchanged Sr ends 2.5 Å and the exchanged Mn ends 1.7 Å from the site that it was given, so the energy is that of what the swap turns into, and not of a plain pair of antisites. The distances that shorten by 0.4 Å or more, to under 3.6 Å, are 1 O–Sr from 5.12 to 2.57 Å, 3 Mn–O from 2.54 to 2.07 Å, 1 Mn–Mn from 4.08 to 2.98 Å, 1 Mn–Sr from 4.08 to 3.59 Å, 1 Mn–Sr from 6.04 to 3.59 Å, 1 Mn–O from 3.80 to 2.27 Å and 7 more, which may include new bonds. In all, 1 Mn and 1 Sr move by 1.7 to 2.5 Å.", "The exchanged atoms' moments: Mn −4.0 μB, against +3.4 on its own site. Each is counted in a sphere whose size follows the atom's shortest bond, so part of a change can come from that. It changes the crystal's net moment by −10.00 μB. The crystal's gap in r²SCAN+U is 1.22 eV, and the swap leaves no level deep in it, and no free electrons or holes. Its empty levels lie down to about 0.2 eV under the conduction band.", "With a U, electrons can settle in several states. Those beside the swap weren't fully searched, and no start moved an electron between atoms, so a lower state may have been missed.", "A learned potential (PET-OMat) gave DFT its first guesses, and found no other low minimum by pushing the atoms around this pair, leaving aside any in which it goes back. Also relaxed: Mn1–Sr (4.44 Å), 0.32 eV higher. A further pair was relaxed only with that potential, which puts Mn2–Sr (3.12 Å) higher, though it can misrank them.", "The remaining notes are on the crystal's structure and ground state.", "The magnetic order is undecided, since the lowest states are too close to rank with confidence.", "The gap depends on the order: in r²SCAN+U and on the same k-points, another state, with opposed spins and no net moment, has a gap that is 0.09 eV wider."]}, "run_times": {"this_property": ["The learned potential PET-OMat, relaxations of a supercell with an antisite pair (78 atoms, 3 defect positions): 81 s on 16 vCPUs (AMD EPYC).", "r²SCAN+U relaxation in a fixed cell, 4 runs (78 atoms, 8 k-points, spin-polarised): from 2.6 min (5 steps) to 8.3 min (18 steps) on 16 vCPUs (Intel Xeon), summing to 21 min.", "r²SCAN+U single point, 3 runs (78 atoms, spin-polarised): from 87 s to 2.4 min (both of those: 8 k-points) on 16 vCPUs (Intel Xeon), summing to 6.1 min.", "r²SCAN+U single point, 2 runs (13 atoms, spin-polarised): 25 s (48 k-points) and 36 s (96 k-points) on 4 vCPUs (Intel Xeon).", "Together these used 7.8 vCPU-hours.", "Its runs, timed or not, include those on the perfect crystal."]}}